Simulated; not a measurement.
{"formula": "ErP5O14", "space_group": "Pnma", "property": "electric field gradients and quadrupole couplings", "method": {"name": "r²SCAN", "program": "our DFT code", "known_error": "In our tests on 74 crystals, 83 quadrupole couplings of various elements lay typically 10% from the measured ones, and within 25% four times in five, though small ones can be far off."}, "notes": ["The gradients are for atoms at rest. Vzz is the tensor's principal value of largest size. A coupling is the size of eQVzz/h, for the isotope's tabulated quadrupole moment Q (Stone, IAEA, INDC(NDS)-0833, 2021). A site's number counts its element's sites in the structure's order.", "Any hyperfine field from the 4f moments of Er is left out.", "The remaining notes are on the crystal's structure and ground state.", "Er is calculated as trivalent, with its 4f electrons held in the core, so their moment and levels are left out. Its PAW file is pslibrary's, regenerated with an added f projector that was set by agreement with VASP.", "The gap in r²SCAN is usually too narrow, but the 4f levels that are left out, above all Pr's and Tb's, can really lie inside a wide gap, and make the real one narrower still."], "caution": "Some of these results are doubtful; see the notes after them.", "structure": {"cell": {"a": 8.698, "b": 12.67, "c": 8.932}, "sites": [["Er", "4c", 0.0195, 0.25, 0.0564], ["P", "4c", 0.4276, 0.25, 0.0074], ["P", "8d", 0.0089, 0.5818, 0.2974], ["P", "8d", 0.2429, 0.5697, 0.7736], ["O", "4c", 0.2709, 0.25, 0.9419], ["O", "4c", 0.4593, 0.25, 0.1691], ["O", "8d", 0.0056, 0.6357, 0.1525], ["O", "8d", 0.0256, 0.1529, 0.5638], ["O", "8d", 0.112, 0.5079, 0.6799], ["O", "8d", 0.1561, 0.1193, 0.1607], ["O", "8d", 0.1658, 0.5296, 0.3438], ["O", "8d", 0.1731, 0.6293, 0.898]], "relaxed_in": "r²SCAN", "starting_structure": "a calculated one from the Materials Project"}, "values": {"sites": {"Er": {"Vzz_1e21_V_per_m2": null}, "P1": {"Vzz_1e21_V_per_m2": -9.2, "asymmetry": 0.43}, "P2": {"Vzz_1e21_V_per_m2": -5.19, "asymmetry": 0.27}, "P3": {"Vzz_1e21_V_per_m2": -8.78, "asymmetry": 0.59}, "O1": {"Vzz_1e21_V_per_m2": 8.69, "asymmetry": 0.16, "Vzz_axis": "towards a neighbouring P", "isotope": "17O", "quadrupole_coupling_size_MHz": 5.38, "highest_NQR_line_MHz": 1.61}, "O2": {"Vzz_1e21_V_per_m2": 8.96, "asymmetry": 0.11, "Vzz_axis": "towards a neighbouring P", "isotope": "17O", "quadrupole_coupling_size_MHz": 5.54, "highest_NQR_line_MHz": 1.66}, "O3": {"Vzz_1e21_V_per_m2": 8.75, "asymmetry": 0.1, "Vzz_axis": "towards a neighbouring P", "isotope": "17O", "quadrupole_coupling_size_MHz": 5.41, "highest_NQR_line_MHz": 1.62}, "O4": {"Vzz_1e21_V_per_m2": 13.4, "asymmetry": 0.41, "Vzz_axis": "at 23° to its shortest bond (to P)", "isotope": "17O", "quadrupole_coupling_size_MHz": 8.3, "highest_NQR_line_MHz": 2.41}, "O5": {"Vzz_1e21_V_per_m2": 14.3, "asymmetry": 0.28, "Vzz_axis": "at 19° to its shortest bond (to P)", "isotope": "17O", "quadrupole_coupling_size_MHz": 8.88, "highest_NQR_line_MHz": 2.62}, "O6": {"Vzz_1e21_V_per_m2": 9.04, "asymmetry": 0.04, "Vzz_axis": "towards a neighbouring P", "isotope": "17O", "quadrupole_coupling_size_MHz": 5.6, "highest_NQR_line_MHz": 1.68}, "O7": {"Vzz_1e21_V_per_m2": 13.7, "asymmetry": 0.37, "Vzz_axis": "at 22° to its shortest bond (to P)", "isotope": "17O", "quadrupole_coupling_size_MHz": 8.48, "highest_NQR_line_MHz": 2.48}, "O8": {"Vzz_1e21_V_per_m2": 8.96, "asymmetry": 0.1, "Vzz_axis": "towards a neighbouring P", "isotope": "17O", "quadrupole_coupling_size_MHz": 5.55, "highest_NQR_line_MHz": 1.66}}}, "ground_state": {"method": "r²SCAN", "program": "our DFT code", "energy_above_hull_meV_per_atom": 0, "magnetic_order_without_4f_moments": "none"}, "notes_on_the_results": {"notes": ["In 10²¹ V/m², Vzz comes out as +10.5 (asymmetry 0.92) at Er. That isn't given as a value, since the 4f electrons are frozen as a round shell, which leaves out their own gradient.", "By Löwdin's projections, O4's p orbital along the axis of Vzz holds 1.47 electrons, and the two across it 1.80 each on average; O5's p orbital along the axis of Vzz holds 1.48 electrons, and the two across it 1.81 each on average; O7's p orbital along the axis of Vzz holds 1.47 electrons, and the two across it 1.80 each on average. These counts move charge from anions to cations, so they compare only between sites with like neighbours, and to about 0.03 electron. In our tests such counts followed large changes of a gradient, but not always those of about 10%.", "Where the asymmetry is near 1, Vzz's sign and axis say little."]}, "run_times": {"this_property": ["Our DFT code, r²SCAN single point with electric field gradients (80 atoms, 36 k-points): 63 s on 16 vCPUs (Intel Xeon).", "Our DFT code, r²SCAN single point (80 atoms, 36 k-points): 2.5 min on 16 vCPUs (Intel Xeon).", "Together these used 56 vCPU-minutes."]}}